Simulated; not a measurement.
{"formula": "Na5Tm4Si4O16F", "space_group": "I-4", "property": "lattice thermal conductivity", "of": {"temperature_K": 300}, "method": {"name": "the phonons' Boltzmann equation with three-phonon, four-phonon and isotope scattering, and wave-like tunnelling between branches, on forces from r²SCAN", "program": "Our DFT code, phono3py 4.13 and FourPhonon 1.3, with our own scripts for the force constants", "known_error": "In our test of r²SCAN near 300 K on 44 crystals that are bonded in three dimensions, it lay typically 13% above single crystals' measured values and 50% above polycrystals', and one in ten was off by a factor of 2."}, "notes": ["The crystal is taken as perfectly ordered, and any mixing of its elements on one kind of site, as in a solid solution, would usually lower the conductivity, and greatly if their masses differ widely.", "The conductivity is a mean over directions, for the perfect lattice as it is at 0 K, whether or not that survives to this temperature.", "The force constants were fitted to the forces in 70 randomly displaced supercells, with Born charges found by perturbation theory in our DFT code with r²SCAN.", "The strongest bonds set the cubic forces' share, which says little of a loosely held atom.", "The carriers' medians are weighted by the heat that each mode carries, and that of the free path needn't be the product of the other two. These medians follow whichever modes still carry the heat, so more scattering can raise them.", "Branches are counted from the lowest at each wavevector.", "The phonons' mesh has 162 wavevectors, and a listed mode's share of the heat is that of all its equivalent wavevectors together. The modes nearest Γ also stand for the longer waves that the mesh misses, so their shares, and those of the lowest frequencies, depend on the mesh. The four-phonon rates are sampled at random, so the lifetime and share of a mode that is scattered mostly that way can be far off.", "Tunnelling between branches is in the conductivity, and is left out of the shares of the heat and of the medians.", "The 4f levels of Tm, which scatter phonons and hold heat in a real crystal, are left out.", "An element's sites are numbered in the order in which the structure lists them.", "Wavevectors q are in the reciprocal axes of the conventional cell.", "Our tests of these vibrations against measurement had no crystal with a partly filled 4f shell in the core.", "The remaining notes are on the crystal's structure and ground state.", "Tm is calculated as trivalent, with its 4f electrons held in the core, so their moment and levels are left out. Its PAW file is pslibrary's, regenerated with an added f projector that was set by agreement with VASP.", "Tm's empty 4f level may really lie below the conduction band, and narrow the gap.", "The gap in r²SCAN is usually too narrow, unless a real 4f level lies inside it."], "structure": {"cell": {"a": 11.402, "c": 5.354}, "sites": [["Na", "2a", 0, 0, 0], ["Na", "8g", 0.0894, 0.3949, 0.4917], ["Tm", "8g", 0.115, 0.8187, 0.4755], ["Si", "8g", 0.1045, 0.2468, 0.9883], ["O", "8g", 0.0329, 0.205, 0.7405], ["O", "8g", 0.0489, 0.1851, 0.2347], ["O", "8g", 0.1112, 0.3886, 0.0151], ["O", "8g", 0.204, 0.7617, 0.0724], ["F", "2b", 0, 0, 0.5]], "relaxed_in": "r²SCAN", "starting_structure": "a calculated one from the Materials Project"}, "values": {"conductivity_W_per_m_K": 2.0, "conductivity_by_axis_W_per_m_K": {"a": 1.7, "b": 1.7, "c": 2.4}, "isotopically_pure_conductivity_W_per_m_K": 2.0, "conductivity_in_100_nm_grains_W_per_m_K": 1.7, "conductivity_by_axis_within_one_100_nm_grain_W_per_m_K": {"a": 1.5, "b": 1.5, "c": 2.0}, "frequency_below_which_heat_is_carried_in_100_nm_grains_cm-1": {"50%": 56, "90%": 226}, "percent_of_heat_by_the_lowest_three_branches_in_100_nm_grains": 77, "lattice_thermal_diffusivity_mm2_per_s": 0.74, "isochoric_heat_capacity_MJ_per_m3_K": 2.63, "heat_carriers": {"median_free_path_nm": 21, "median_speed_km_per_s": 2.9, "median_lifetime_ps": 5.4, "percent_of_heat_capacity_that_carries_half_the_heat": 0.43}, "frequency_below_which_heat_is_carried_cm-1": {"50%": 53, "90%": 194}, "percent_of_heat_by_frequency_cm-1": {"0 to 50": 43, "50 to 100": 42, "100 to 150": 3, "150 to 200": 3, "200 to 250": 3, "250 to 300": 2, "over 300": 4}, "percent_of_heat_by_branch": {"1": 26, "2": 33, "3": 22, "4": 2, "5": 1, "6": 0, "7 to 90": 15}, "modes_that_carry_the_most_heat": [{"branch": 3, "at": "q = (1/3, 0, 1/9)", "equivalent_wavevectors": 8, "frequency_cm-1": 67, "speed_km_per_s": 4.8, "lifetime_ps": 4.6, "percent_of_heat": 7.2}, {"branch": 2, "at": "q = (1/3, 0, 0)", "equivalent_wavevectors": 4, "frequency_cm-1": 31, "speed_km_per_s": 3.0, "lifetime_ps": 16, "percent_of_heat": 6.1}, {"branch": 2, "at": "q = (1/3, 0, 1/9)", "equivalent_wavevectors": 8, "frequency_cm-1": 41, "speed_km_per_s": 3.2, "lifetime_ps": 8.8, "percent_of_heat": 6.1}, {"branch": 3, "at": "q = (0, 0, 1/9)", "equivalent_wavevectors": 2, "frequency_cm-1": 44, "speed_km_per_s": 6.0, "lifetime_ps": 13, "percent_of_heat": 6.0}, {"branch": 3, "at": "q = (1/3, 0, 0)", "equivalent_wavevectors": 4, "frequency_cm-1": 56, "speed_km_per_s": 5.2, "lifetime_ps": 5.0, "percent_of_heat": 6.0}, {"branch": 1, "at": "q = (1/3, 0, 1/9)", "equivalent_wavevectors": 8, "frequency_cm-1": 36, "speed_km_per_s": 2.9, "lifetime_ps": 9.8, "percent_of_heat": 5.7}, {"branch": 1, "at": "q = (1/3, 0, 0)", "equivalent_wavevectors": 4, "frequency_cm-1": 30, "speed_km_per_s": 3.0, "lifetime_ps": 13, "percent_of_heat": 5.3}, {"branch": 2, "at": "q = (1/3, 1/3, 1/9)", "equivalent_wavevectors": 8, "frequency_cm-1": 51, "speed_km_per_s": 2.9, "lifetime_ps": 7.1, "percent_of_heat": 3.6}], "heat_capacity_weighted_anharmonic_linewidth_percent_of_frequency": 3.5, "cubic_forces_at_classical_thermal_displacements_percent_of_harmonic": 14, "four_phonon_percent_of_heat_carrying_phonons_scattering": 17, "tunnelling_percent_of_conductivity": 28}, "ground_state": {"method": "r²SCAN", "program": "our DFT code", "energy_above_hull_meV_per_atom": 7, "magnetic_order_without_4f_moments": "none"}, "notes_on_the_results": {"notes": ["The conductivity would be 18% higher without four-phonon scattering, and unchanged in the relaxation-time approximation.", "Our own correction for the longest sound waves, which phono3py's mesh samples poorly, gives 15% of the conductivity.", "The grains' walls are taken to scatter every phonon. The conductivity in grains includes 0.54 W/(m K) of tunnelling, which was calculated again with the walls' scattering added to the modes' widths. The values by axis within one grain include tunnelling.", "Tunnelling isn't calculated again for the mean values without four-phonon scattering and with one isotope of each element, but is held at 0.54 W/(m K).", "By the fitted force constants, the lowest optical mode at Γ is 90 cm⁻¹, with 64% of its kinetic energy on Na (48% on Na2 and 16% on Na1) and 26% on Tm; and the lowest mode of the waves that double the cell, at q = (1/2, 1/2, 0), is 51 cm⁻¹, moving the atoms mostly along c, with 67% of its kinetic energy on Tm and 19% on O. A mode can be low because its atoms are heavy, so these shares needn't show which atom is held most loosely.", "A separate calculation of its harmonic spectrum, by frozen waves, found no imaginary mode at its own wavevectors."]}, "run_times": {"this_property": ["Drawing of randomly displaced supercells: 5 s on 4 vCPUs (Intel Xeon).", "Our DFT code, r²SCAN single point, 74 runs: from 13 s (90 atoms, 6 k-points) to 46 s (150 atoms, 2×2×2 k-mesh) on 16 vCPUs, summing to 28 min.", "Our DFT code, r²SCAN DFPT permittivity and Born charges with their ground state (30 atoms, 24 k-points): 1.7 min on 16 vCPUs (AMD EPYC).", "phono3py and FourPhonon, phonon Boltzmann transport with three-phonon scattering and randomly sampled four-phonon processes, after a fit of force constants to given forces (30 atoms, 162 three-phonon q-points): 7.0 min on 16 vCPUs (Intel Xeon).", "Together these used 9.7 vCPU-hours."]}}